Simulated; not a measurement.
{"material": "amorphous Sb₅₀Ga₁₃Ge₇S₃₀", "nominal_atomic_percent": {"Ga": 13.0, "Ge": 7.0, "S": 30.0, "Sb": 50.0}, "how_its_cells_were_made": "A learned potential (a NEP) cooled 6 melts of about 100 atoms (starting temperature 1200 K) at 0.7 K/ps, under 0.3 GPa, and another, PET-MAD, annealed them. VASP, in r²SCAN+rVV10 without spin, then relaxed each glass's atoms and volume at 0 K. The melts were cooled under a load, which was chosen to bring six trial glasses near their measured densities. So fast a quench leaves more disorder than a real glass has, and the composition may really crystallise or unmix.", "caution": "Some of these results are doubtful; see the notes after them.", "cells": 6, "density": {"method": "The volume that VASP's r²SCAN+rVV10 gave after the learned potential's quench.", "known_error": "It was about 4% under the measured density in 32 chalcogenide glasses and films.", "g_per_cm3": 5.04}, "thermal_conductivity": {"method": "Calculated by the harmonic theory of Allen and Feldman, in r²SCAN+rVV10 without spin, by our plane-wave PAW DFT code. That relaxed each cell's atoms again at its volume, to 0.003 eV/Å, and found its force constants by perturbation theory, at 420 eV and Γ. They were interpolated to 4×4×4 wavevectors. The long-ranged forces of the Born charges are left out in every cell, where the filled and empty levels at that k-point, which may be a defect's, lie within 0.5 eV, and the levels there are smeared by 0.05 eV. A mode's diffusivity sums its couplings to the others by the heat flux, and we gave that sum's delta function a Gaussian's standard deviation of 0.43 to 0.45 meV, which is four spacings of the lower half of the modes. The modes have Bose–Einstein statistics, and the structure is frozen at every temperature. Anharmonicity, the long free paths of sound waves, any electrons' heat and a film's interfaces are left out.", "known_error": "It usually reads low, and it failed its check on changes. For about 35 chalcogenide glasses and films at room temperature, it gave a median of about 0.75 of the measured value, and 0.6 to 1.15 for eight in ten. Most bulk selenides read about 0.7, as did Ge₂Sb₂Te₅, the best-measured film, while one laboratory's films and two Te-rich glasses mostly read high. It followed the changes among bulk Ge–Ga–Se glasses, but among like tellurides it did worse than assuming none. Other temperatures are unchecked, and many such glasses soften or crystallise below 600 K.", "numerical_tests": "In tests on about ten chalcogenide cells, another k-point moved the value at 300 K by up to 4%, and the recommended 500 eV by about 1% at most. Leaving out the Born charges' forces lowered it by 2 to 6%. VASP's force constants, with our own sum, gave 7% more in one cell. Twice the atoms moved GeSe₂'s by −1 ± 3%.", "at_300_k_w_per_m_k": 0.175, "its_standard_error_over_the_cells": 0.002, "by_cell_at_300_k_w_per_m_k": {"1": 0.178, "2": 0.178, "3": 0.179, "4": 0.175, "5": 0.17, "6": 0.169}, "thermal_diffusivity_at_300_k_mm2_per_s": 0.125, "by_temperature_w_per_m_k": {"100 K": 0.155, "150 K": 0.166, "200 K": 0.171, "250 K": 0.173, "300 K": 0.175, "400 K": 0.177, "500 K": 0.177, "600 K": 0.178}}, "minimum_thermal_conductivity": {"method": "Cahill and Pohl's formula, for comparison, with the speeds of sound from Voigt's averages of VASP's r²SCAN+rVV10 elastic constants. For those a learned potential proposed how the ions follow a strain.", "known_error": "It reads high. For about 35 chalcogenides, the value at 300 K was a median 1.3 times the measured one, and 1.1 to 2.1 for eight in ten. Such cells' Young's moduli average about 14% under the measured ones, so the speeds are probably a little low.", "longitudinal_and_transverse_speeds_km_per_s": [3.0, 1.7], "at_300_k_w_per_m_k": 0.38, "at_high_temperature_w_per_m_k": 0.39}, "thermodynamics": {"method": "Our harmonic sums over the same r²SCAN+rVV10 modes of our DFT code, at constant volume.", "known_error": "They weren't checked against measurements. They leave out anharmonicity, expansion, the glass transition and the configurational entropy.", "heat_capacity_j_per_g_k": {"100 K": 0.199, "150 K": 0.238, "200 K": 0.259, "250 K": 0.27, "300 K": 0.277, "400 K": 0.284, "500 K": 0.288, "600 K": 0.29}, "vibrational_entropy_at_300_k_j_per_k_and_mole_of_atoms": 39.3, "zero_point_energy_mev_per_atom": 28.8}, "vibrations": {"method": "Our sums over the same harmonic r²SCAN+rVV10 modes and Allen–Feldman diffusivities of our DFT code, with the cells pooled. A participation ratio is 1 where all atoms share a mode's energy equally.", "known_error": "They weren't checked against measurements. In four cells of various glasses, VASP's wavenumbers agreed within about 5 cm⁻¹ (root mean square). So small a cell describes the lowest band poorly, and overstates a localised mode's participation ratio.", "columns": ["per cent of the modes", "their mean diffusivity in mm²/s", "per cent of the conductivity at 300 K", "their mean participation ratio at Γ"], "by_wavenumber_per_cm": {"0 to 50": [13.2, 0.337, 37.6, 0.38], "50 to 100": [23.7, 0.19, 37.9, 0.42], "100 to 150": [21.5, 0.081, 14.4, 0.29], "150 to 200": [16.1, 0.041, 5.4, 0.19], "200 to 250": [4.4, 0.009, 0.3, 0.05], "250 to 300": [5.9, 0.024, 1.0, 0.07], "300 to 350": [9.0, 0.038, 2.4, 0.12], "350 to 400": [5.8, 0.027, 1.0, 0.1], "400 to 450": [0.6, 0.006, 0.0, 0.03]}}, "notes_on_the_results": {"caution": ["Some or all of this glass's cells have partly unmixed, into domains about as wide as a cell. So the values can depend on the cell's size, and needn't be a uniform glass's."]}, "run_times": ["r²SCAN+rVV10 relaxation, perturbation theory and Allen–Feldman sums in our DFT code, 6 runs (98 to 102 atoms): 2,369 to 2,948 s each on 16 vCPUs (AMD EPYC)."]}